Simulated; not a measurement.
{"formula": "Ca2Au5Ge2", "space_group": "P4/mmm", "property": "orbital make-up of the electronic states", "method": {"name": "r²SCAN, with Löwdin's projections of the states", "program": "our DFT code", "known_error": "In our tests on 61 crystals, our DFT code and VASP agreed within 0.05 eV on a centre and 1 point on a share nine times in ten, but another choice of orbitals often changes a share by 10 to 60% of itself, and typically moves a centre by 0.1 eV, or by 0.3 for an early metal's d and 0.7 for a metal's p."}, "notes": ["Our DFT code projects the states on free atoms' orbitals, made orthogonal by Löwdin's method, and our own script averages over energy, so counts and shares are approximate.", "A shell's centre is the mean energy of the middle 80% of its filled states, over all its element's atoms, and its marks are the means around their 10% and 90% points. Its count includes its share of the bonds, so a formally empty shell has one too.", "Energies are from the Fermi level, and states are counted down to −12 eV, or −17 for Ge 4s and Ge 4p. A shell may have gaps between its marks, so its centre is a mean and needn't be a level. Weight in a distant band can pull a mark far out, and the centre too.", "Densities of states are of both spins, and are converged to about 5%, except beside narrow peaks and in dips. Those at the Fermi level are averaged over about 0.1 eV, so beside a steep edge they take in its tail.", "The rest of the states lies in shells that aren't named, such as most elements' outer s, or in no orbital, as between the atoms. Most metals' empty p shells aren't projected on, so their neighbours' counts and shares take in part of that weight.", "The empty d shell of Ca is projected on for the shares, and not for the counts.", "The d shell of Ca is wide enough to take in part of the neighbours' states, so its weight at the Fermi level can be too high.", "These states are calculated without spin–orbit coupling, which would split Au 5d."], "structure": {"cell": {"a": 4.482, "c": 9.091}, "sites": [["Ca", "1a", 0, 0, 0], ["Ca", "1b", 0, 0, 0.5], ["Au", "1c", 0.5, 0.5, 0], ["Au", "4i", 0, 0.5, 0.225], ["Ge", "2h", 0.5, 0.5, 0.3617]], "relaxed_in": "r²SCAN", "starting_structure": "a calculated one from the Alexandria database"}, "values": {"filled_shells": {"Au 5d": {"electrons_per_atom": 9.7, "centre_eV": -4.93, "lower_mark_eV": -6.2, "upper_mark_eV": -3.4}, "Ge 4s": {"electrons_per_atom": 1.6, "centre_eV": -9.15, "lower_mark_eV": -11.4, "upper_mark_eV": -2.1}, "Ge 4p": {"electrons_per_atom": 3.3, "centre_eV": -3.93, "lower_mark_eV": -7.3, "upper_mark_eV": -0.7}}, "states_at_the_fermi_level_per_eV_per_atom": 0.25, "mean_states_per_eV_per_atom_in_ranges_from_the_fermi_level": {"−1.5 to 0 eV": 0.32, "−0.3 to 0 eV": 0.26, "0 to 0.3 eV": 0.28, "0 to 1.5 eV": 0.34}, "shares_at_the_fermi_level_percent": {"Ge 4p": 23, "Ca 3d": 20, "Au 5d": 14, "Ge 4s": 4, "the rest": 39}, "states_at_the_fermi_level_per_eV_per_atom_of_its_element": {"Ca 3d": 0.23, "Au 5d": 0.062, "Ge 4s": 0.047, "Ge 4p": 0.26}}, "ground_state": {"method": "r²SCAN", "program": "our DFT code", "energy_above_hull_meV_per_atom": 79, "magnetic_order": "none"}, "notes_on_the_results": {"notes": ["Within 1.5 eV of the Fermi level the density of states, per eV and atom and averaged over about 0.1 eV, is highest (0.52) at the upper end of that range. Within 1.5 eV of the Fermi level it is lowest (0.25) at the Fermi level."]}, "run_times": {"this_property": ["Our DFT code, r²SCAN single point with density of states, 2 runs (9 atoms, 256 k-points, 1,800-point k-mesh for the density of states): 17 to 20 s each on 16 vCPUs.", "Of these, the runs added for the analysis of the shells (methods run: r²SCAN) used 5.3 vCPU-minutes.", "Of these, the runs added for the analysis of the Fermi level (methods run: r²SCAN) used 4.5 vCPU-minutes.", "A calculation may also rest on runs that weren't added for it."]}}